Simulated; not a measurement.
{"formula": "HgZnS2", "space_group": "I-42d", "property": "band gap under pressure", "method": {"name": "r²SCAN, from cells of slightly less and more volume with the shape and atoms relaxed, at 0 K", "program": "dft", "known_error": "In our tests of r²SCAN on nine mostly stiff crystals without moments, the gap's dE/d ln V was on average 1.0 eV from the measured one and its dE/dP 7 meV per GPa, though a soft crystal's error per GPa can be many times that."}, "notes": ["The slopes leave out spin–orbit coupling, which can change them."], "caution": "The crystal's structure or ground state is in some doubt; see the notes after the results.", "structure": {"cell": {"a": 5.684, "c": 11.142}, "sites": [["Hg", "4a", 0, 0, 0], ["Zn", "4b", 0, 0, 0.5], ["S", "8d", 0.2844, 0.25, 0.125]], "relaxed_in": "r²SCAN", "starting_structure": "a calculated one from the Alexandria database"}, "values": {"gap_slope_with_pressure_meV_per_GPa": 34.6, "gap_slope_with_log_volume_eV": -2.36, "least_direct_gap_slope_with_log_volume_eV": -2.36, "hydrostatic_bulk_modulus_GPa": 68.2}, "ground_state": {"method": "r²SCAN", "program": "dft", "energy_above_hull_meV_per_atom": 22, "band_gap_eV": 0.98, "band_gap_with_spin_orbit_eV": 0.97, "magnetic_order": "none"}, "notes_on_the_results": {"notes": ["With 2% less and more volume (steps of 0.02 in ln V), and the shape and atoms relaxed, the pressure changes by +1.43 and −1.30 GPa, which is a bulk modulus of 68.2 GPa. Each 1% of volume changes a by 0.31% and c by 0.37%.", "The r²SCAN gap changes by +47 meV when squeezed and by −47 meV when stretched, so dE/d ln V is −2.36 eV and dE/dP is 34.6 meV per GPa.", "The gap stays direct, so the least direct gap has nearly the same slope.", "The remaining notes are on the crystal's structure and ground state.", "Without spin–orbit coupling, a narrow gap in r²SCAN of a compound of Sb, Te, Hg or Tl can be too wide as well as too narrow."]}, "run_times": {"this_property": ["r²SCAN relaxation in a fixed cell, 5 runs (8 atoms, 200 k-points): from 12 s (1 step) to 22 s (3 steps) on 4 vCPUs (AMD EPYC), summing to 79 s.", "r²SCAN single point with band energies, 3 runs (8 atoms, bands at 37 k-points): from 11 s (75 k-points) to 12 s (147 k-points) on 4 vCPUs (AMD EPYC), summing to 35 s.", "Together these used 7.6 vCPU-minutes."]}}